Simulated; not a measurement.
{"formula": "Ba2TiS4", "space_group": "P2_1/m", "property": "point defect", "of": {"defect": "Nb on Ti's site"}, "method": {"name": "HSE06 supercell at one k-point, with the atoms held where r²SCAN+rVV10 left them after a search in PBEsol, and corrected for its size", "program": "VASP 6.6.1, with our DFT code for the band gap and the permittivities, and pydefect 0.10.1 for the correction"}, "notes": ["Charges from +1 to −1 were calculated, in a supercell of 56 atoms whose images lie 11.5 Å apart. There, at one mean-value k-point, away from Γ, VASP relaxed ten defect structures with PBEsol, and then, with r²SCAN+rVV10, the best at each charge that the defect held. A relaxation stops, often at its first step in the second functional, once it is predicted to gain under 4 meV more in the first or 8 meV in the second, and that gain is counted. One that runs out of steps may have up to 50 meV left. The size correction (after Kumagai and Oba) uses a static permittivity of 9.8 to 15.8 by axis.", "Only the nearest neighbours are listed, so longer bonds may be left out.", "The remaining notes are on the crystal's structure and ground state.", "The gap in r²SCAN+rVV10 is typically 20 to 30% too narrow, by our tests."], "caution": "Some of these results are doubtful; see the notes after them.", "structure": {"cell": {"a": 6.809, "b": 6.763, "c": 8.972, "beta": 109.54}, "sites": [["Ba", "2e", 0.2054, 0.25, 0.0388], ["Ba", "2e", 0.299, 0.25, 0.5794], ["Ti", "2e", 0.791, 0.25, 0.2116], ["S", "2e", 0.5777, 0.25, 0.3582], ["S", "2e", 0.63, 0.25, 0.9462], ["S", "4f", -0.0097, 0.0059, 0.7241]], "relaxed_in": "r²SCAN+rVV10", "starting_structure": "a calculated one from the Alexandria database"}, "values": {"host_band_gap_eV": 3.3, "stable_charges": [1, 0], "further_charges_may_be_stable": true, "transition_levels": [{"charges": "+1/0", "above_valence_band_eV": 2.44, "below_conduction_band_eV": 0.86}]}, "ground_state": {"method": "r²SCAN+rVV10", "program": "our DFT code", "energy_above_hull_meV_per_atom": 0, "magnetic_order": "none"}, "notes_on_the_results": {"notes": ["VASP then ran HSE06 on two of the defect's structures and on the perfect cell, with the atoms held. Those are the states that were stable in r²SCAN or might become so, with any other spin that lay lowest in PBEsol but that neither of the two could hold, and the hybrid hasn't tested any other charge. The valence-band top is the perfect cell's highest level, moved by r²SCAN's step from its k-point to the true top, and the gap of 3.3 eV is HSE06's by our DFT code.", "As the Fermi level rises through the gap, the defect's charge goes from +1 to 0. (+1/0) lies 2.44 eV above the valence-band top and 0.86 eV below the conduction-band bottom. No negative state was found to be stable in the gap.", "Counting from the valence-band top, the study from r²SCAN+rVV10's energies, in the same gap, has (+1/0) at 2.46 eV.", "At a charge of +1, it has 4 S at 2.26 to 2.29 Å, where Ti had 4 S at 2.23 to 2.26 Å. At a charge of 0, with one unpaired electron and 89% of the atoms' spin on one Nb, it has 4 S at 2.31 to 2.34 Å, where Ti had 4 S at 2.23 to 2.26 Å.", "Where Nb has a partly filled d or f shell, its levels are less sure, since its structures and spins come from semilocal functionals, and a hybrid too can misplace such a shell. At a charge of −1 the extra electrons spread widely from each of the search's usual starting structures that settled in PBEsol, whose conduction band lies too low. So four distorted starting structures were relaxed again at a k-point where that band lies 0.10 eV higher. None gave a settled structure with those electrons localised in the gap. A DX centre isn't ruled out.", "HSE06 often makes so wide a gap too narrow, by a few tenths of an eV or, in the widest, by over 2 eV, so levels may lie further from one edge or both than is given, and one just inside the true gap may be missed.", "Another form of this crystal is 3 meV per atom lower, so this one may be unstable to a distortion that this supercell can't hold."], "on_the_method": {"known_error": "Twenty donors' levels were 0.13 eV from measured ones on average, but the eight deeper than 0.1 eV were 0.3 off and the worst 1.2."}}, "run_times": {"this_property": ["Our DFT code, r²SCAN single point, 2 runs (14 atoms): 12 s (24 k-points) and 25 s (96 k-points) on 4 vCPUs (AMD EPYC).", "Our DFT code, r²SCAN single point with band energies, 3 runs (14 atoms, 24 k-points): from 9 s (bands at 50 k-points) to 17 s (bands at 86 k-points) on 16 vCPUs (AMD EPYC), summing to 36 s.", "Our DFT code, r²SCAN single point with band energies (14 atoms, 24 k-points, bands at 10 k-points): 15 s on 4 vCPUs (AMD EPYC).", "Our DFT code, HSE06 single point with band energies (14 atoms, 24 k-points, bands at 3 k-points): 2.7 min on 16 vCPUs (AMD EPYC).", "Our DFT code, r²SCAN single point with band energies (14 atoms, 72 k-points, bands at 4 k-points): 21 s on 4 vCPUs (Intel Xeon).", "Our DFT code, r²SCAN DFPT Γ-point phonons, permittivity and Born charges with their ground state (14 atoms, 40 k-points, further k-points of its own for the field's response): 42 s on 16 vCPUs (AMD EPYC).", "pydefect, finite-size charge corrections, 11 runs: 2 to 4 s each on 4 vCPUs, summing to 24 s.", "Its runs, timed or not, include those on the perfect crystal, and the semilocal search for the defect's structures."]}}